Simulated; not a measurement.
{"formula": "Sc2Zr5O13", "space_group": "R3", "property": "elastic stiffness", "method": {"name": "r²SCAN, from the stresses under strains of about 1% with the atoms relaxed, at 0 K", "program": "dft", "known_error": "In our tests of r²SCAN on semiconductors and insulators without moments, the bulk modulus was typically 6% from the measured one (167 crystals), and the shear modulus 4%, mostly too high (57)."}, "notes": ["The constants are the independent ones, in Voigt's notation, with x along a and y in the plane of a and b.", "The first three moduli are a polycrystal's, as Hill's means of Reuss's and Voigt's bounds, and they give the sound speeds and the Debye temperature. The hydrostatic bulk modulus is a single crystal's, in the limit of zero pressure. The minimum conductivity is Cahill's estimate of what vibrations alone would carry in the same solid fully disordered, at high temperature, and isn't the crystal's.", "An elastically stable crystal can still have unstable vibrations.", "The remaining notes are on the crystal's structure and ground state.", "The gap in r²SCAN is typically 20 to 30% too narrow, by our tests."], "structure": {"cell": {"a": 9.57, "c": 17.37}, "sites": [["Sc", "3a", 0, 0, 0], ["Sc", "9b", 0.0394, 0.2648, 0.6652], ["Zr", "3a", 0, 0, 0.4978], ["Zr", "9b", 0.0356, 0.2266, 0.1703], ["Zr", "9b", 0.1041, 0.705, 0.9905], ["Zr", "9b", 0.1473, 0.7061, 0.4848], ["O", "3a", 0, 0, 0.1358], ["O", "3a", 0, 0, 0.8488], ["O", "9b", 0.0168, 0.8189, 0.4358], ["O", "9b", 0.0245, 0.1953, 0.2945], ["O", "9b", 0.0386, 0.2509, 0.791], ["O", "9b", 0.0728, 0.2387, 0.045], ["O", "9b", 0.1173, 0.7013, 0.8643], ["O", "9b", 0.1468, 0.4659, 0.2189], ["O", "9b", 0.1572, 0.6925, 0.3604], ["O", "9b", 0.1671, 0.7324, 0.6123]], "relaxed_in": "r²SCAN", "starting_structure": "a calculated one from the Materials Project"}, "values": {"bulk_modulus_GPa": 211, "shear_modulus_GPa": 100, "young_modulus_GPa": 259, "poisson_ratio": 0.29, "elastically_stable": true, "elastic_constants_GPa": {"C11": 341, "C12": 131, "C13": 160, "C33": 310, "C44": 120, "C14": 24.1, "C15": -24.1}, "density_g_per_cm3": 5.45, "hydrostatic_bulk_modulus_GPa": 211, "bulk_modulus_bounds_GPa": [211, 211], "shear_modulus_bounds_GPa": [94.9, 105], "universal_anisotropy_index": 0.53, "bulk_over_shear_modulus": 2.11, "young_moduli_along_x_y_z_GPa": [235, 235, 201], "linear_compressibilities_along_x_y_z_per_TPa": [1.58, 1.58, 1.59], "longitudinal_sound_speed_km_per_s": 7.94, "transverse_sound_speed_km_per_s": 4.28, "mean_sound_speed_km_per_s": 4.78, "debye_temperature_K": 631, "minimum_lattice_thermal_conductivity_W_per_m_K": 1.8}, "measured": ["Measured on Sc2Zr5O13 (R-3): density 5.42 g/cm³.", "Measured on Sc2Zr5O13 (R-3): density 5420 kg/m³, or 5.42 g/cm³.", "Measured on Sc2Zr5O13 (R-3): density 5420 kg/m³."], "ground_state": {"method": "r²SCAN", "program": "dft", "energy_above_hull_meV_per_atom": 38, "magnetic_order": "none"}, "run_times": {"this_property": ["r²SCAN relaxation in a fixed cell for the elastic constants, 2 runs (40 atoms, 50 k-points, 5 steps): 6 s each on one H100 GPU.", "r²SCAN relaxation in a fixed cell for the elastic constants, 2 runs (40 atoms, 50 k-points): 71 s (5 steps) and 95 s (6 steps) on 16 vCPUs (AMD EPYC).", "r²SCAN relaxation in a fixed cell for the elastic constants (40 atoms, 50 k-points, 1 step): 29 s on 4 vCPUs (Intel Xeon 6975P-C).", "Together these used 46 vCPU-minutes and 12 s of an H100."]}}